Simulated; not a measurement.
{"formula": "Ag2F3", "space_group": "R-3c", "property": "electric field gradients and quadrupole couplings", "method": {"name": "r²SCAN", "program": "dft", "known_error": "In our tests on 74 crystals, none a known magnet or with a U, 83 quadrupole couplings lay typically 10% from the measured ones, but small ones can be far off, and in four salts with nearly degenerate d orbitals Fe's Mössbauer splittings were mostly 1.6 to 3 times too large."}, "notes": ["The gradients are for atoms at rest. Vzz is the tensor's principal value of largest size.", "The gradients are those of the magnetic state, whose order, uneven filling of the orbitals or slight distortion can give a site a gradient or an asymmetry that the structure's symmetry forbids. Where it makes a site's atoms differ, the largest is given.", "The remaining notes are on the crystal's structure and ground state.", "Without a U, r²SCAN can turn an insulating oxide or halide with moments into a metal.", "r²SCAN can give a metal moments that are too large, or that the real one lacks, and can choose the wrong order."], "caution": "Some of these results are doubtful; see the notes after them.", "values": {"sites": {"Ag": {"Vzz_1e21_V_per_m2": -1.36, "asymmetry": 0.0, "Vzz_axis": "along c"}, "F": {"Vzz_1e21_V_per_m2": -7.06, "asymmetry": 0.85}}}, "structure": {"cell": {"a": 5.686, "c": 16.345}, "sites": [["Ag", "12c", 0, 0, 0.1539], ["F", "18e", 0.3096, 0, 0.25]], "relaxed_in": "r²SCAN", "starting_structure": "a calculated one from the Materials Project"}, "ground_state": {"method": "r²SCAN", "program": "dft", "energy_above_hull_meV_per_atom": 54, "magnetic_order": "ferromagnetic"}, "notes_on_the_results": {"notes": ["By Löwdin's projections, Ag's d orbitals hold 9.66 electrons, and dxy + dx²−y² − (dxz + dyz)/2 − dz² is −0.01, with z along the axis of Vzz. These counts move charge from anions to cations, so they compare only between sites with like neighbours, and to about 0.03 electron. A positive imbalance makes Vzz more positive, but uneven p orbitals, which aren't counted, often outweigh it.", "At F, a coarser mesh of k-points may change the gradient by up to a quarter, or by 0.04 × 10²¹ V/m² where it is small.", "Where the asymmetry is near 1, Vzz's sign and axis say little.", "The remaining notes are on the crystal's structure and ground state.", "The Ag ions lie on a symmetry axis and, by a rough count from the net moment, may have their d level partly filled, and no run started from a Jahn–Teller distortion that alternates from ion to ion. So r²SCAN could have missed a gap that needs such a distortion, or an order of the orbitals or charges."]}, "run_times": {"this_property": ["r²SCAN single point with electric field gradients, 2 runs (10 atoms, spin-polarised): 28 s (11×11×11 k-mesh) and 51 s (2,700 k-points) on 16 vCPUs (AMD EPYC).", "r²SCAN single point (10 atoms, 675 k-points, spin-polarised): 19 s on 16 vCPUs (AMD EPYC).", "Together these used 26 vCPU-minutes."]}}